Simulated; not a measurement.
{"formula": "KBOF2", "space_group": "P2_1/c", "property": "point defect", "of": {"defect": "F on O's site", "site": ["O", "4e", 0.1999, 0.1392, 0.2967]}, "method": {"name": "r²SCAN supercell at one k-point, searched from several starting structures in PBEsol, relaxed in VASP, given its energies by single points in our DFT code, corrected for its size, and set against HSE06's band edges", "program": "VASP 6.6.1 for the supercells' structures, with our DFT code for their energies, our DFT code for the band edges and the permittivity, and pydefect 0.10.1 for the correction", "known_error": "This sort of defect wasn't checked systematically, but donors' levels deeper than 0.1 eV were 0.4 eV from measured ones on average, and anion vacancies' 0.6 eV; formation energies were 0.5 eV off for Schottky and Frenkel pairs, nearly all in halides, and a like calculation of neutral oxygen vacancies was 0.8 eV off. All those tests but the oxygen vacancies' had VASP's energies for the supercells, and not our DFT code's. The cells weren't relaxed again in our DFT code, which would usually change the energies only slightly. A capture's relaxation and emission peak are more sensitive to that."}, "notes": ["The remaining notes are on the crystal's structure and ground state.", "The gap in r²SCAN is typically 20 to 30% too narrow, by our tests."], "structure": {"cell": {"a": 9.732, "b": 6.919, "c": 15.077, "beta": 128.7}, "sites": [["K", "4e", 0.1039, 0.0928, 0.431], ["K", "4e", 0.2852, 0.5664, 0.5823], ["K", "4e", 0.347, 0.7163, 0.8527], ["B", "4e", 0.0844, 0.1476, 0.1762], ["B", "4e", 0.2859, 0.1079, 0.6913], ["B", "4e", 0.346, 0.2332, 0.8654], ["O", "4e", 0.1414, 0.2386, 0.6256], ["O", "4e", 0.1999, 0.1392, 0.2967], ["O", "4e", 0.3576, 0.0828, 0.8062], ["F", "4e", 0.051, 0.549, 0.6313], ["F", "4e", 0.0896, 0.7152, 0.3665], ["F", "4e", 0.2292, 0.5818, 0.1357], ["F", "4e", 0.3431, 0.1514, 0.9531], ["F", "4e", 0.421, 0.1662, 0.6827], ["F", "4e", 0.4902, 0.6547, 0.0692]], "relaxed_in": "r²SCAN", "starting_structure": "a measured one from the Crystallography Open Database"}, "values": {"host_band_gap_eV": 8.11, "stable_charges": [1, -1], "transition_levels": [{"charges": "+1/-1", "above_valence_band_eV": 5.79, "below_conduction_band_eV": 2.32}], "formation_energy_with_fermi_level_at_valence_band_top_eV": {"+1": -3.27, "0": 2.78, "-1": 8.3}, "formation_energy_with_fermi_level_in_mid_gap_eV": 0.78, "growth_for_these_energies": {"favours_the_defect": "most", "chemical_potentials_from_elements_at_0_K_eV": {"F": -4.51, "O": -4.46}, "in_equilibrium_with": ["solid KF from the Materials Project", "solid KBF₄ from the Materials Project", "solid B₆O from the Materials Project"]}, "opposite_growth": {"chemical_potentials_from_elements_at_0_K_eV": {"F": -3.01, "O": -1.1}, "in_equilibrium_with": ["O₂ gas at 1000 K and 1 bar", "solid KF from the Materials Project", "solid K₂B₄O₇ from the Materials Project"], "adds_to_formation_energy_eV": 1.86}, "capture_of_a_carrier": {"charge_before": -1, "captures": "hole", "zero_phonon_line_eV": 5.52, "relaxation_energy_eV": null, "mean_phonon_energy_meV": null, "huang_rhys_factor": null, "classical_barrier_to_nonradiative_capture_eV": null, "emission_peak_if_radiative_eV": null, "emission_width_at_300_K_eV": null}}, "ground_state": {"method": "r²SCAN", "program": "our DFT code", "energy_above_hull_meV_per_atom": 0, "magnetic_order": "none"}, "notes_on_the_results": {"notes": ["Charges from +1 to −1 were calculated, in a supercell of 120 atoms whose images lie 11.9 Å apart. There, at one mean-value k-point, away from Γ, VASP relaxed 14 defect structures with PBEsol, and then, with r²SCAN, the best at each charge that the defect held. A relaxation stops, often at its first step in the second functional, once it is predicted to gain under 4 meV more in the first or 8 meV in the second, and that gain is counted. One that runs out of steps may have up to 50 meV left. The size correction (after Kumagai and Oba) uses a static permittivity of 4.8 to 5.6 by axis. Of three sites it is on the one that is lowest at a charge of +1, by 0.01 and 0.06 eV in PBEsol. Its other charges were started only there, and on another site its levels may differ.", "Aligned by the mean electrostatic potential, HSE06's valence-band top lies 0.93 eV below r²SCAN's, and its conduction-band bottom 0.23 eV above r²SCAN's, whose gap is 6.96 eV with the supercell's settings. Unless it is said below, a deep level stays put while those edges move, so its depth changes by that edge's shift.", "The formation energies and levels are from single points in our DFT code with r²SCAN, at the same k-point, on the structures that VASP relaxed: the perfect cell's and the defect's at charges of +1, 0 and −1. The elements' energies are our DFT code's too, as the chemical potentials are. The structures, the spins, the orbitals that decide which states count and the relaxation that follows a capture are VASP's. So are r²SCAN's own gap and band edges above, and the energy by which the perfect crystal traps a carrier, which therefore compares only roughly with the energies here.", "The level (+1/−1) takes more than one electron at once (negative U), and there the charge 0 lies 0.27 eV higher.", "At a charge of +1, it has 2 B at 1.58 to 1.66 Å, where O had 2 B at 1.42 Å. At a charge of −1, it has 4 K at 2.42 to 2.85 Å, 4 F at 2.59 to 2.79 Å, 2 B at 2.81 to 2.87 Å and 1 O at 2.88 Å, where O had 2 B at 1.42 Å, 2 F at 2.35 Å and 1 K at 2.70 Å (of which 1 B is now 3.40 Å away), and lies 2.2 Å off the site, and 2 K atoms have moved 0.6 to 0.7 Å towards the defect's site.", "At a charge of −1 the defect can capture a hole from the valence-band top, which frees 5.52 eV. The energy that the atoms then give to phonons is uncertain, since before they move the captured carrier may lie partly in a band, so it isn't given, and nor is what follows from it. Any error in HSE06's gap passes into these energies. This capture is at the level (0/−1), 5.52 eV above the valence-band top and 2.59 eV below the conduction-band bottom. That isn't among the levels above, since the state at a charge of 0 misses being stable by 0.27 eV where it comes nearest. In that state, with one unpaired electron and 62% of the atoms' spin on one B, it has 1 B at 1.41 Å, where O had 2 B at 1.42 Å (of which 1 B is now 2.81 Å away), and lies 1.1 Å off the site. The hole is taken from its band's edge, though by this method it first traps itself in this crystal, by 1.57 eV, which would lower the zero-phonon line by as much.", "F₂ and O₂ are taken as no richer than at 1000 K and 1 bar, and all else is at 0 K. With the Fermi level less than 3.27 eV above the valence-band top its energy is below zero, so it would form until it had pushed the Fermi level back.", "At a charge of −1 it has moved so far that it is really an interstitial beside a vacancy. Only the nearest neighbours are listed, so longer bonds may be left out. HSE06 often makes so wide a gap too narrow, by a few tenths of an eV or, in the widest, by over 2 eV, so levels may lie further from one edge or both than is given, and one just inside the true gap may be missed. The edges' error also passes into the formation energies of charged states, and of those with a shallow or localised carrier."]}, "run_times": {"this_property": ["Our DFT code, r²SCAN single point (60 atoms, 12 k-points): 32 s on 4 vCPUs (Intel Xeon Platinum 8375C).", "Our DFT code, HSE06 single point (60 atoms, 8 k-points): 3.5 min on 32 vCPUs (Intel Xeon).", "Our DFT code, r²SCAN single point with band energies (60 atoms, 45 k-points, bands at 4 k-points): 18 s on 16 vCPUs (Intel Xeon).", "Our DFT code, r²SCAN DFPT Γ-point phonons, permittivity and Born charges with their ground state (60 atoms, 12 k-points, further k-points of its own for the field's response): 9 s on one H100 GPU.", "pydefect, finite-size charge corrections, 14 runs: 2 to 4 s each on 4 vCPUs, summing to 36 s.", "Our DFT code, r²SCAN single point, 4 runs (120 atoms, 1 k-point): from 31 s (charged cell) to 92 s (spin-polarised) on 4 vCPUs (Intel Xeon), summing to 3.5 min.", "Its runs, timed or not, include those on the perfect crystal, and any on an element, but not those behind its hull of competing phases."]}}